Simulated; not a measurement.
{"formula": "GeSe", "space_group": "Pnma", "property": "relaxed structure and ground state", "method": {"name": "r²SCAN", "program": "dft", "in_general": "The crystal is relaxed with density functional theory in a plane-wave PAW code, using r²SCAN, a meta-GGA functional, with spin. DFT starts from a learned potential's guess (PET-MAD or PET-OMat) where that lies near the starting structure, and from the starting structure too where the guess goes far. A few collinear magnetic orders are tried wherever a moment survives, and the relaxation keeps the starting symmetry unless such an order lowers it. All this is at 0 K, for perfectly ordered crystals, without zero-point energy, spin–orbit coupling, a Hubbard U or long-range dispersion forces."}, "structure": {"cell": {"a": 11.19, "b": 3.787, "c": 4.677}, "sites": [["Ge", "4c", 0.128, 0.25, 0.1215], ["Se", "4c", 0.3496, 0.25, 0.9856]], "relaxed_in": "r²SCAN", "starting_structure": "a measured one from the Crystallography Open Database", "before_relaxation": {"space_group": "Pnma", "cell": {"a": 10.79, "b": 3.82, "c": 4.38}, "sites": [["Ge", "4c", 0.121, 0.25, 0.106], ["Se", "4c", 0.352, 0.25, 0.997]]}}, "values": {"volume_Å3_per_atom": 24.78, "density_g_per_cm3": 5.08, "formation_energy_eV_per_atom": -0.202, "cohesive_energy_eV_per_atom": 3.4, "band_gap_eV": 1.12, "least_direct_gap_eV": 1.12, "magnetic_order": "none"}, "measured": ["Measured at an unlisted temperature: a = 10.790 Å, b = 3.820 Å and c = 4.380 Å (Okazaki, Journal of the Physical Society of Japan 13, 1151, 1958; COD 1528768). The relaxed volume is 9.8% larger. In the measured cell, the relaxed fractional coordinates put every atom within 0.11 Å of its measured place."], "notes_on_the_results": {"notes": ["Relaxed GeSe: space group Pnma, 8 atoms in the primitive cell, 24.78 Å³ per atom, 5.08 g/cm³", "Neighbours: Ge has 3 Se at 2.56 Å [GeSe₃ trigonal pyramid]. Se has 3 Ge at 2.56 Å. The shortest Ge–Ge distance is 3.62 Å.", "The strongest bonds, judged by their lengths, form layers, and the shortest contact between those is Ge–Se at 3.62 Å.", "Formation energy: −0.202 eV per atom, from Ge (space group Fd-3m) and trigonal Se (space group P3_121).", "Magnetism: no moments survive from a start with parallel spins.", "Band gap (r²SCAN): 1.12 eV, direct, at Γ."]}, "run_times": {"this_calculation": ["r²SCAN single point (8 atoms, 50 k-points, spin-polarised): 42 s on 4 vCPUs (Intel Xeon).", "r²SCAN relaxation (8 atoms, 50 k-points, 9 steps): 81 s on 4 vCPUs (Intel Xeon).", "r²SCAN relaxation (8 atoms, 210 k-points, 7 steps): 47 s on 16 vCPUs (AMD EPYC).", "r²SCAN single point with band energies, 2 runs (8 atoms, 60 k-points): 22 s (bands at 28 k-points) and 33 s (bands at 90 k-points) on 4 vCPUs (Intel Xeon).", "Together these used 24 vCPU-minutes."]}}